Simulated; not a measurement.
{"formula": "KLiRu2O8", "space_group": "C2/m", "property": "Mössbauer parameters", "of": {"nucleus": "99Ru"}, "method": {"name": "r²SCAN", "program": "dft", "known_error": "In our tests its isomer shifts missed 11 measured ones by 0.06 mm/s on average, of a range of 1.9."}, "notes": ["The parameters are for atoms at rest. Velocities are for the γ ray of 89.4 keV. The coupling is eQVzz, for the excited level's tabulated quadrupole moment Q of +231 mb (Stone, IAEA, INDC(NDS)-0833, 2021).", "The hyperfine field rests on the calculated magnetic order, leaves out its orbital and dipolar parts, which can be as large, and isn't given as a value. In our tests on two oxides, with parallel spins, it was 0.9 and 2.9 times the measured one.", "The isomer shift is against Ru metal, from the density at the nucleus by a straight line that is fitted to the measured shifts of 11 sites. Four of those are complex ions, which we calculated in salts of our own choice. We haven't compared this nucleus's calculated couplings with measured ones.", "The gradients are those of the magnetic state, whose order, uneven filling of the orbitals or slight distortion can give a site a gradient or an asymmetry that the structure's symmetry forbids.", "The gradient at Ru depends on how its open d shell is filled, which spin–orbit coupling, left out here, can change. In our tests on four salts of Fe with nearly degenerate d orbitals, the splittings were mostly 1.6 to 3 times too large.", "The remaining notes are on the crystal's structure and ground state.", "Without a U, r²SCAN can turn an insulating oxide or halide with moments into a metal.", "r²SCAN can give a metal moments that are too large, or that the real one lacks, and can choose the wrong order."], "caution": "The crystal's structure or ground state is in some doubt; see the notes after the results.", "values": {"sites": {"Ru": {"isomer_shift_mm_per_s": 0.76, "quadrupole_coupling_mm_per_s": -0.36, "Vzz_1e21_V_per_m2": -4.67, "asymmetry": 0.02, "Vzz_axis": "at 56° to its shortest bond (to O)", "contact_hyperfine_field_T": null}}}, "structure": {"cell": {"a": 8.445, "b": 5.829, "c": 7.689, "beta": 96.92}, "sites": [["K", "2a", 0, 0, 0], ["Li", "2c", 0, 0, 0.5], ["Ru", "4i", 0.3865, 0, 0.7116], ["O", "4i", 0.2415, 0, 0.5357], ["O", "4i", 0.3153, 0, 0.9123], ["O", "8j", -0.0006, 0.2556, 0.3023]], "relaxed_in": "r²SCAN", "starting_structure": "a calculated one from the Alexandria database"}, "ground_state": {"method": "r²SCAN", "program": "dft", "energy_above_hull_meV_per_atom": 52, "magnetic_order": "ferromagnetic", "kind_of_order_is_decided_in_this_method": false}, "notes_on_the_results": {"notes": ["At Ru the calculation gives a contact hyperfine field of −16.4 T, counted as positive along the crystal's net spin moment.", "By Löwdin's projections, Ru's d orbitals hold 5.86 electrons, and dxy + dx²−y² − (dxz + dyz)/2 − dz² is −0.14, with z along the axis of Vzz. These counts move charge from anions to cations, so they compare only between sites with like neighbours, and to about 0.03 electron. A positive imbalance makes Vzz more positive, but uneven p orbitals, which aren't counted, often outweigh it.", "The remaining notes are on the crystal's structure and ground state.", "The magnetic order is undecided, since the lowest states are too close to rank with confidence.", "The ground state leaves out spin–orbit coupling, which is strong on Ru, and can change or remove the moments, and with them the order and any gap."]}, "run_times": {"this_property": ["r²SCAN single point with electric field gradients, 2 runs (12 atoms, spin-polarised): 23 s (480 k-points) and 1.9 min (1,080 k-points) on 16 vCPUs.", "r²SCAN single point (12 atoms, 576 k-points, spin-polarised): 60 s on 16 vCPUs (Intel Xeon).", "Together these used 53 vCPU-minutes."]}}